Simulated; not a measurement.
{"formula": "Ho2(C2O4)(HPO3)2·4H2O", "space_group": "P-1", "property": "relaxed structure and formation energy", "method": {"name": "r²SCAN", "program": "our DFT code", "known_error": "On compounds of trivalent lanthanides with 4f in the core in our tests, it missed measured volumes by 1.5% and five formation enthalpies by 0.1 eV per atom on average. Its competing phases and elements may have used any of our builds. Put on one zero, their energies agreed within 0.13 meV per atom in nine of ten, but about one magnetic run in fifty ended in another state."}, "notes": ["The hull is built from a list of measured and predicted phases of these elements, in the same method. Most of those were relaxed by a learned potential and then loosely by DFT, which in a few left the potential's cell as it was.", "The formation energy leaves out zero-point energy, which matters with so much hydrogen.", "A label such as H1 counts that element's sites, in the structure's order.", "Our list of phases has no other structure of this formula, so none was compared.", "Ho is calculated as trivalent, with its 4f electrons held in the core, so their moment and levels are left out. Its PAW file is pslibrary's, regenerated with an added f projector that was set by agreement with VASP.", "Holding 4f in the core leaves false steps in formation energy from one lanthanide to the next. In our tests against measurement, and relative to La₂O₃, the sesquioxides in plain r²SCAN are bound too weakly by 0.4 eV for each Pr, 0.25 for Nd and 0.1 for Sm, and too strongly by up to 0.1 for Tb to Er and 0.2 for Tm. Gd's and Lu's, with 4f in the valence, are 0.15 and 0.2 too weak on that scale. The steps are smaller in alloys. The energy above the hull mostly cancels these steps. A frozen 4f shell overstates the lanthanides' contraction. In our r²SCAN tests against measured cells, insulators' volumes were typically 2% too large with Pr or Nd and 1 to 2% too small with Dy to Tm, against 0.5% too large with Y, La or Lu.", "The gap in r²SCAN is usually too narrow, but the 4f levels that are left out, above all Pr's and Tb's, can really lie inside a wide gap, and make the real one narrower still."], "values": {"formation_energy_eV_per_atom": -1.811, "energy_above_hull_meV_per_atom": 113, "band_gap_eV": 4.28, "gap_is_direct": false, "least_direct_gap_eV": 4.33, "density_g_per_cm3": 3.52, "volume_Å3_per_atom": 10.21, "magnetic_order_without_4f_moments": "none", "dimensions_of_bonding": 3, "is_polar": false, "nearest_neighbours_Å": {"H–O": 0.97, "C–O": 1.25, "H–P": 1.39, "P–O": 1.52, "Ho–O": 2.27}, "neighbours": {"Ho": "8 O at 2.27 to 2.44 Å", "H1 and H2": "1 O at 0.98 Å, facing 1 O at 1.72 to 1.73 Å (O–H···O 160 to 172°)", "H3": "1 P at 1.39 Å", "H4": "1 O at 0.97 Å, facing 1 O at 2.02 Å (O–H···O 169°)", "H5": "1 O at 0.97 Å, facing 1 O at 1.98 Å (O–H···O 165°)", "C": "2 O at 1.25 and 1.26 Å (127° apart) and 1 C at 1.53 Å", "P": "1 H at 1.39 Å and 3 O (1 at 1.52, 1 at 1.53 and 1 at 1.54 Å)", "O1 and O2": "1 C at 1.25 to 1.26 Å and 1 Ho at 2.38 Å", "O3 and O4": "1 P at 1.53 to 1.54 Å and 2 Ho at 2.30 to 2.44 Å", "O5": "2 H at 0.98 Å (110° apart) and 1 Ho at 2.29 Å", "O6": "2 H at 0.97 Å (105° apart)", "O7": "1 P at 1.52 Å and 1 Ho at 2.27 Å"}, "shortest_distances_of_other_pairs_Å": {"Ho–Ho": 3.85}, "lowest_mixture_of_other_formulas": [{"formula": "H2O", "space_group": "Cmc2_1", "share_of_atoms": 0.5, "formation_energy_eV_per_atom": -1.045, "structure_is_from": "the Materials Project"}, {"formula": "HoPO4", "space_group": "I4_1/amd", "share_of_atoms": 0.4, "formation_energy_eV_per_atom": -3.333, "structure_is_from": "the Materials Project"}, {"formula": "CO2", "space_group": "Pa-3", "share_of_atoms": 0.05, "formation_energy_eV_per_atom": -1.365, "structure_is_from": "the Materials Project"}, {"formula": "C", "share_of_atoms": 0.05}], "energy_above_that_mixture_meV_per_atom": 113}, "measured": ["Measured at an unlisted temperature: a = 6.463 Å, b = 6.852 Å, c = 7.694 Å, α = 111.65°, β = 95.78° and γ = 91.03° (Wang et al., Chemistry of Materials, 2008; COD 4001161). The relaxed volume is 2.6% smaller. In the measured cell, the relaxed fractional coordinates put every atom but H within 0.13 Å of its measured place, and every H within 0.57 Å. A measured place of H is often rough, above all where it was found with X-rays, which hardly see H and put it too near the atom that it is bonded to.", "Measured: volume 10.48 Å³/atom (296 K, diffraction)."], "structure": {"cell": {"a": 6.418, "b": 6.822, "c": 7.514, "alpha": 110.7, "beta": 94.67, "gamma": 90.93}, "sites": [["Ho", "2i", 0.1234, 0.2214, 0.4339], ["H", "2i", 0.1663, 0.5163, 0.8183], ["H", "2i", 0.276, 0.3213, 0.8533], ["H", "2i", 0.3906, 0.7097, 0.2963], ["H", "2i", 0.5473, 0.1527, 0.932], ["H", "2i", 0.5426, 0.7629, 0.8721], ["C", "2i", 0.065, 0.9078, 0.0011], ["P", "2i", 0.3323, 0.747, 0.4797], ["O", "2i", 0.06, 0.7558, 0.8456], ["O", "2i", 0.1653, 0.9236, 0.1553], ["O", "2i", 0.1797, 0.5679, 0.4702], ["O", "2i", 0.1991, 0.9425, 0.5372], ["O", "2i", 0.2005, 0.3693, 0.7584], ["O", "2i", 0.4241, 0.2126, 0.993], ["O", "2i", 0.4685, 0.2296, 0.3898]], "relaxed_in": "r²SCAN", "before_relaxation": {"source": "a measured one from the Crystallography Open Database", "space_group": "P-1", "cell": {"a": 6.463, "b": 6.852, "c": 7.694, "alpha": 111.65, "beta": 95.78, "gamma": 91.03}, "sites": [["Ho", "2i", 0.1239, 0.2194, 0.4318], ["H", "2i", 0.1733, 0.5126, 0.8428], ["H", "2i", 0.273, 0.329, 0.8363], ["H", "2i", 0.3622, 0.7204, 0.2978], ["H", "2i", 0.4887, 0.0841, 0.8984], ["H", "2i", 0.4963, 0.7233, 0.8776], ["C", "2i", 0.0577, 0.9036, 0.0005], ["P", "2i", 0.3299, 0.7476, 0.4794], ["O", "2i", 0.0508, 0.7536, 0.8455], ["O", "2i", 0.1484, 0.9144, 0.1551], ["O", "2i", 0.182, 0.5701, 0.4769], ["O", "2i", 0.1989, 0.9418, 0.5353], ["O", "2i", 0.2022, 0.3736, 0.7558], ["O", "2i", 0.4185, 0.2085, 0.9899], ["O", "2i", 0.4674, 0.2222, 0.3945]]}}, "notes_on_the_results": {"notes": ["DFT reaches this structure both by itself and after a learned potential has taken the relaxation's first steps. No distortion of lower symmetry was looked for, except any that an order of spins or orbitals brings, so the crystal may be unstable against one.", "Through its 8 O, Ho shares edges with 2 Ho and 1 P, and corners with 3 P. Through its 3 O, P shares an edge with 1 Ho, and corners with 3 Ho. That count leaves out C.", "The formation energy is relative to hcp Ho (taken without spin, though weak 5d moments would lower that metal by about 20 meV per atom in r²SCAN with 4f frozen), H₂ molecules, graphite, black P (measured enthalpies usually start from red P or else from white P, which lies higher) and O₂ molecules.", "No moments survive from a start with parallel spins.", "The band gap is indirect, from the zone-boundary point k = (0.5, −0.5, 0) to the zone-boundary point k = (0, 0.5, −0.5). The least direct gap lies at Γ. Here k is in the reciprocal axes of the conventional cell."]}, "run_times": {"relaxation_and_ground_state": ["The learned potential PET-OMat, first guess at the structure, which DFT may not use (30 atoms): 21 s on 4 vCPUs (AMD EPYC).", "Our DFT code, r²SCAN single point, 2 runs (30 atoms, 36 k-points, spin-polarised): 11 to 13 s each on 16 vCPUs (AMD EPYC).", "Our DFT code, r²SCAN relaxation, 4 runs (30 atoms): from 10 s (3×3×3 k-mesh, 4 steps) to 21 s (36 k-points, 10 steps) on 16 vCPUs (AMD EPYC), summing to 65 s.", "Our DFT code, r²SCAN single point with band energies, 3 runs (30 atoms, 36 k-points): from 9 s (bands at 15 k-points) to 20 s (bands at 141 k-points) on 16 vCPUs (AMD EPYC), summing to 44 s.", "Together these used 37 vCPU-minutes."]}}